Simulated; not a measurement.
{"formula": "Li2Ca3Cl8", "space_group": "Cmce", "property": "spin–orbit splittings at the band edges", "method": {"name": "r²SCAN with spin–orbit coupling", "program": "dft", "known_error": "In our tests on 11 semiconductors with no atom heavier than tellurium, r²SCAN's split-off energies were typically 5% under the measured ones (in Carrier and Wei, arXiv:cond-mat/0403409), while its gaps are usually too narrow, and its spin splittings have had only one test against measurement (Sakano et al., arXiv:1205.3005)."}, "notes": ["The bands, and so the gap, were made self-consistent with spin–orbit coupling, with no atom moved.", "The crystal has an inversion, which with time reversal keeps every level twofold, so no band's spins are split.", "The remaining notes are on the crystal's structure and ground state.", "The gap of a halide in r²SCAN+rVV10 is typically 25 to 35% too narrow, by our tests."], "values": {"r²SCAN_gap_without_the_coupling_eV": 5.94, "r²SCAN_gap_with_the_coupling_eV": 5.94, "valence_top_at": "Γ", "conduction_bottom_at": "Γ", "valence_spin_splitting_meV": 0, "valence_spin_splitting_coefficient_α_eV_Å": 0, "conduction_spin_splitting_meV": 0, "conduction_spin_splitting_coefficient_α_eV_Å": 0}, "structure": {"cell": {"a": 8.061, "b": 14.956, "c": 10.864}, "sites": [["Li", "8f", 0, 0.1129, 0.3929], ["Ca", "4a", 0, 0, 0], ["Ca", "8e", 0.25, 0.3481, 0.25], ["Cl", "8f", 0, 0.0198, 0.7485], ["Cl", "8f", 0, 0.2308, 0.2494], ["Cl", "16g", 0.2478, 0.1235, 0.9966]], "relaxed_in": "r²SCAN+rVV10", "starting_structure": "a calculated one from the Alexandria database"}, "ground_state": {"method": "r²SCAN+rVV10", "program": "dft", "energy_above_hull_meV_per_atom": 36, "magnetic_order": "none"}, "notes_on_the_results": {"notes": ["Without the coupling, neither edge is a threefold level that lies clear of the other bands, so no split-off energy is given."]}, "run_times": {"this_property": ["r²SCAN single point (26 atoms, 3×3×3 k-mesh): 12 s on 4 vCPUs (Intel Xeon).", "r²SCAN single point (26 atoms, 72 k-points): 20 s on 16 vCPUs (Intel Xeon).", "r²SCAN single point with band energies, 2 runs (26 atoms, 3×3×3 k-mesh): 15 s (bands at 15 k-points) and 27 s (bands at 47 k-points) on 16 vCPUs (Intel Xeon).", "r²SCAN+SOC single point with band energies (26 atoms, 3×3×3 k-mesh, with a search for the band edges over many further k-points): 45 s on 16 vCPUs (Intel Xeon).", "Together these used 29 vCPU-minutes."]}}